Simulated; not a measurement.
{"fragment": "O3", "formula": "O3", "covered_by": "tmm*, 2 in the cell, or 2.0 a nm²", "abbreviations": {"tmm": "trimethylenemethane, C4H6"}, "face": "Ru(0001)", "about": "Part of a network of reactions for the thermal atomic layer deposition of Ru on itself. The slab was cut from the crystal at rev-vdW-DF2's lattice (a = 2.711, c = 4.276 Å), and is 6.4 Å thick, with its lowest 50% of atoms held. In rev-vdW-DF2's tests of this slab with Cl, CO and an adatom, a finer k-mesh than the energies' moved an energy of adsorption by up to 0.01 eV (0.5%), a wider cell (where the site was the same) by 0.01 eV (0.6%), and more held layers by 0.07 eV (3.3%), where the percentages are of those energies' mean size.", "method": "Plane-wave PAW DFT in our DFT code. rev-vdW-DF2 made the structures and vibrations, from starts that learned potentials proposed, and r²SCAN+rVV10, optB88-vdW and RPBE are single points on those structures. optB88-vdW is close kin to rev-vdW-DF2, so their agreement shows little. RPBE has no dispersion, so it binds large fragments too weakly, to the slab and to each other. A star marks what is adsorbed. Energies are electronic, with no zero-point energy unless they say so. PET-MAD ran with D3 dispersion. The slab is Ru64, with its lowest 32 atoms held, in a cell of 1.02 nm² by 22.5 Å, with a dipole correction. Its k-mesh is 2×2 shifted for structures and 3×3 shifted for energies, which are extrapolated from a Gaussian smearing of 0.2 eV. Each energy had a search for lower electronic states. rev-vdW-DF2's also tested for a magnet, and the other methods have spin only where it found one. In a bond or a structure the slab's atoms are marked (s) and the layer's (l), and z is from the slab's highest atom under the layer alone. Atoms count as bonded within 1.22 times the sum of their covalent radii plus 0.1 Å, and hollows of different stacking aren't told apart. Wavenumbers are with the slab held still, so by the reduced mass the stretch of a bond to one of its atoms is too low, by up to about half where that atom is much the lighter. The layer is held still too, so the stretch of a heavy atom's bond to one of its light atoms can be several times too low. The layer's copies are spectators, and whatever the equation names is added to them. Every structure has that same count, which stay whole on the slab but are arranged anew, and its energy is taken against the layer alone, as its own search arranged it, which needn't be the lowest way. What is added can squeeze the spectators into the rest of a small cell, which can cost more than on a wide face at this coverage. Only a metal atom that is added, bare or in a complex, may bond to spectators, and not if one of its ligands is their like. Any other bond to one counts as another species, and so as another step. Whether such a layer would form, or last at a process's temperature, isn't tested here.", "the_layer_alone_in_rev-vdW-DF2": {"copies_by_their_bonds": {"C to 1 Ru (×3)": 2}}, "known_errors": ["Against 9 binding energies of H, O and small molecules on Ru, Rh and Ir, derived from measurements, the mean absolute error was 0.33 eV (29% of the mean size) in rev-vdW-DF2, 0.49 (43%) in r²SCAN+rVV10, 0.33 (29%) in optB88-vdW and 0.29 (25%) in RPBE. In rev-vdW-DF2, all of them were too strong. RPBE's error is mostly that of NH₃ and two alkanes, which it binds too weakly or not at all. In rev-vdW-DF2, 7 differences between them of over 0.2 eV (0.61 on average) were 25% off, and 100% had the right sign. So rev-vdW-DF2 missed our pass mark (0.2 eV and 25%, with differences under 50% off and 85% right in sign). Trends between faces are barely tested. No measured case had a halogen, a precursor or a large ligand, or was on Mo or a compound.", "That check is of clean faces. Among spectators only two values were checked, water's binding among O on Ru and CO's barrier to burning among O on Rh (with 0.44 of a layer, against the measured 0.5), and the mean absolute error was 0.18 eV (20% of the mean size) in rev-vdW-DF2, 0.33 (37%) in r²SCAN+rVV10, 0.18 (21%) in optB88-vdW and 0.27 (30%) in RPBE. These are too few for a pass.", "A lower arrangement may exist. A fragment that is no step's reactant has seldom had such a start.", "Of 161 random states and tops on covered faces, a search twice as long from another seed found one lower by over 0.1 eV for 29 (18%), by 1.12 eV at most, and only a higher one for 25. It found one for 1 of the 2 that had none.", "In 14 random cases with no spin in the narrower cells, VASP's r²SCAN+rVV10 gave the saddles' heights over their two ends within 0.008 eV of this program's on average (1.0% of their mean size), and 0.04 eV at worst."], "search": "The learned potential PET-MAD relaxed 56 starts, and then 32 changes to the lowest. The starts brought the free molecule down onto the layer or into a hole in it, so a lower form may lie behind a barrier. Some were set aside, as it broke up (45 starts). Another learned potential relaxed the lowest again. DFT relaxed 3 of the proposed structures.", "reaction": "O3(g) → O3*", "its_energy_eV": {"covered": {"rev-vdW-DF2": -3.19, "r²SCAN+rVV10": -3.55, "optB88-vdW": -3.23, "RPBE": -1.91, "range": "1.64 eV, 55% of their mean size (0.36 eV without RPBE)", "signs": "agree"}}, "entrance": "PET-MAD pressed the molecule through the layer onto the slab and lifted it off in several ways, and DFT relaxed only the highest point of the lowest one or two, with the height of its centre held and springs that keep its bonds from stretching far, which can raise it. A point whose layer then moved by over 0.8 Å is passed over, so the easiest way in may be lower. It lay 4.0 Å from the slab, and at -0.66 eV against the free molecule in rev-vdW-DF2. So no clear barrier over the gas was seen, but the potential may hide one further in.", "in_rev-vdW-DF2": {"bonded": "O to 1 Ru (×2)", "bonds_to_the_slab_Å": {"O1–Ru(s)": [1.96], "O3–Ru(s)": [1.98]}, "own_bonds_Å": {"O1–O2": 1.45, "O2–O3": 1.43}, "bader_charge_e": -0.97, "bader_charges_e": {"O1": -0.46, "O2": -0.05, "O3": -0.46}, "work_function_eV": {"the_layer_alone": 4.29, "with_it": 4.64}, "wavenumbers_cm-1": "123 132 157 179 264 356 437 521 766", "to_the_nearest_spectators_Å": ["O2–H(l) 2.09", "O2–H(l) 2.21"], "structure_Å": "O1 0.00 0.00 1.95; O2 0.56 -1.10 2.71; O3 1.19 -2.14 1.96; Ru(s) 0.17 0.15 0.00; Ru(s) 1.51 -2.19 0.01; H(l) 2.37 -0.06 2.58; H(l) -1.43 -2.03 2.47"}, "notes": ["On the clean face it relaxed to O2* + O*."], "doubts": ["Some of these results are doubtful; see the notes after them."], "notes_on_the_results": {"doubts": ["In rev-vdW-DF2 2 of 3 starts of O3* didn't stay as they were. The lowest of those became O2* + O*, 3.19 eV below the given state, which may be short-lived.", "On PET-MAD 45 of 56 starts of O3* broke up, so it may split where it reaches the slab, as most of those starts put it in a ready hole in the layer. Its state is only the lowest that stayed whole."]}, "run_times": ["a search for a fragment's layers with the learned potential PET-MAD (124 atoms): 1,843 s on 16 vCPUs (AMD EPYC).", "anneals by molecular dynamics, and relaxations with a learned potential, and not DFT (84 atoms): 95 s on one shared H100.", "relaxations with a learned potential, and not DFT, 2 runs (84 to 87 atoms): 2 s each on one shared H100.", "rev-vdW-DF2 relaxation of a slab in our DFT code, 7 runs (84 to 87 atoms): 69 to 579 s each on 16 vCPUs (AMD EPYC, Intel Xeon).", "rev-vdW-DF2 single point on a slab in our DFT code, with a search for lower electronic states, 6 runs (84 to 87 atoms): 25 to 546 s each on 16 vCPUs (AMD EPYC, Intel Xeon).", "a search for a fragment's poses with the learned potential PET-MAD (67 atoms): 125 s on 16 vCPUs (AMD EPYC).", "a search for a fragment's poses among spectators with the learned potential PET-MAD (87 atoms): 612 s on 16 vCPUs (Intel Xeon).", "r²SCAN+rVV10 single point on a slab in our DFT code, with a search for lower electronic states, 4 runs (84 to 87 atoms): 139 to 1,715 s each on 16 vCPUs (AMD EPYC, Intel Xeon).", "optB88-vdW single point on a slab in our DFT code, with a search for lower electronic states, 4 runs (84 to 87 atoms): 48 to 330 s each on 16 vCPUs (AMD EPYC, Intel Xeon).", "RPBE single point on a slab in our DFT code, with a search for lower electronic states, 4 runs (84 to 87 atoms): 39 to 559 s each on 16 vCPUs (AMD EPYC, Intel Xeon).", "rev-vdW-DF2 force constants of an adsorbate by finite differences in our DFT code (87 atoms): 225 s on 16 vCPUs (AMD EPYC).", "rev-vdW-DF2 relaxation with a molecule's height held in our DFT code, with the learned potential PET-MAD choosing the steps, 2 runs (87 atoms): 107 to 158 s each on 16 vCPUs (AMD EPYC, Intel Xeon)."]}